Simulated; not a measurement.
{"formula": "RbKMoS4", "space_group": "P2_1/m", "property": "band gap", "method": {"name": "HSE06, without phonons or spin–orbit coupling, but for the values that name the coupling", "program": "dft", "known_error": "In our tests on 150 semiconductors to which it gave 1 to 4 eV, HSE06 missed the measured gap by 0.3 eV on average, and was up to about 1 eV too narrow in ionic ones."}, "notes": ["HSE06's band edges were sought on its k-mesh, at points where the ground state's bands lie at or near their edges, and where its own levels pointed to a narrower gap. So a place that symmetry doesn't fix is usually taken from those bands, and is only rough.", "Coordinates of k are in the reciprocal axes of the conventional cell."], "values": {"band_gap_eV": 2.35, "gap_type": "indirect", "valence_top_at": "zone-boundary point k = (0.5, 0, 0)", "conduction_bottom_at": "near k = (0.15, 0, −0.23)", "least_direct_gap_eV": 2.39, "least_direct_gap_at": "zone-boundary point k = (0.5, 0, −0.5)", "band_gap_with_spin_orbit_eV": 2.35}, "structure": {"cell": {"a": 6.455, "b": 6.859, "c": 9.632, "beta": 111.12}, "sites": [["Rb", "2e", 0.1266, 0.25, 0.3905], ["K", "2e", 0.2993, 0.25, 0.9889], ["Mo", "2e", 0.6661, 0.25, 0.7746], ["S", "2e", 0.8235, 0.25, 0.0197], ["S", "2e", 0.9167, 0.25, 0.6706], ["S", "4f", 0.4544, 0.5059, 0.7038]], "relaxed_in": "r²SCAN+rVV10", "starting_structure": "a calculated one from the Alexandria database"}, "ground_state": {"method": "r²SCAN+rVV10", "program": "dft", "energy_above_hull_meV_per_atom": 1, "band_gap_eV": 1.79, "magnetic_order": "none"}, "notes_on_the_results": {"notes": ["Spin–orbit coupling doesn't change the gap in r²SCAN on this structure, and so is taken not to change HSE06's."]}, "run_times": {"this_property": ["HSE06 single point with band energies (14 atoms, 24 k-points, bands at 6 k-points): 12 s on 16 vCPUs (AMD EPYC).", "r²SCAN single point, 2 runs (14 atoms): 9 s (24 k-points) and 20 s (96 k-points) on 4 vCPUs (Intel Xeon).", "r²SCAN single point with band energies, 3 runs (14 atoms, 24 k-points): from 5 s (bands at 40 k-points) to 9 s (bands at 84 k-points) on 16 vCPUs (AMD EPYC), summing to 20 s.", "r²SCAN single point with band energies (14 atoms, 24 k-points, bands at 10 k-points): 18 s on 4 vCPUs (Intel Xeon).", "r²SCAN+SOC single point with band energies (14 atoms, 24 k-points, with a search for the band edges over many further k-points): 10 s on 16 vCPUs (AMD EPYC).", "Together these used 14 vCPU-minutes.", "Of these, the runs added for a study of the band edges with spin–orbit coupling (methods run: r²SCAN, r²SCAN+SOC) used 11 vCPU-minutes.", "A calculation may also rest on runs that weren't added for it."]}}